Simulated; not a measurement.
{"step": "AlH3I* → AlH2I* + H*", "face": "Al₃Ta(110)", "about": "Part of a network of reactions for the thermal atomic layer deposition of Al3Ta on itself. The slab was cut from the crystal at rev-vdW-DF2's lattice (a = 3.846, c = 8.550 Å), and is 8.1 Å thick, with its lowest 57% of atoms held and Al outermost. In rev-vdW-DF2 it had the lowest surface energy of 23 endings of 9 low-index faces that aren't polar, each in its smallest cell, at chemical potentials midway between those of the film's equilibria with its two neighbouring solids. In rev-vdW-DF2's tests of this slab with Cl, CO and an adatom, a finer k-mesh than the energies' moved an energy of adsorption by up to 0.01 eV (0.7%), a wider cell (where the site was the same) by 0.01 eV (0.6%), and more held layers by 0.04 eV (2.3%), where the percentages are of those energies' mean size.", "method": "Plane-wave PAW DFT in our DFT code. rev-vdW-DF2 made the structures and vibrations, from starts that learned potentials proposed, and r²SCAN+rVV10, optB88-vdW and RPBE are single points on those structures. optB88-vdW is close kin to rev-vdW-DF2, so their agreement shows little, and RPBE has no dispersion, so it binds large fragments too weakly. A star marks what is adsorbed. Each fragment is alone in its cell on a clean face, where a film that grows is crowded and rough. Energies are electronic, with no zero-point energy unless they say so. The slab is Al66Ta18, with its lowest 48 atoms held, in a cell of 1.40 nm² by 25 Å, with a dipole correction. Its k-mesh is 2×2 shifted for structures and 3×3 for energies, which are extrapolated from a Gaussian smearing of 0.2 eV. Each energy had a search for lower electronic states. rev-vdW-DF2's also tested for a magnet, and the other methods have spin only where it found one. Wavenumbers are with the slab held still, so by the reduced mass the stretch of a bond to one of its atoms is too low, by up to about half where that atom is much the lighter. Reactants and products are each at their lowest found, and apart, from runs that aren't among those timed here. Atoms count as bonded within 1.22 times the sum of their covalent radii plus 0.1 Å, and hollows of different stacking aren't told apart.", "search": "The learned potential PET-MAD began 18 scans and 40 guesses with the bonds half made, and refined the lowest, which it also tried at 24 other places. Another learned potential climbed from 32 copies of the lowest tops. DFT tried 3 of the lowest paths, and a lower one may exist. Moves between sites and conformers are taken to be faster than the step. One calculator jumped between all these structures, which is the likely cause of any warning on its trajectory's energy.", "known_errors": ["Against 15 barriers of small molecules on Ru, Rh, Ir and NiAl, derived from measurements (three are those of functionals that match molecular beams, one of them RPBE), the mean absolute error was 0.41 eV (46% of the mean size) in rev-vdW-DF2, 0.50 (55%) in r²SCAN+rVV10, 0.35 (39%) in optB88-vdW and 0.16 (18%) in RPBE. On average rev-vdW-DF2 put the 7 from the gas 0.56 eV (77%) too low, the 5 splittings on the surface 0.29 eV (31%) too low and the 3 recombinations 0.28 eV (22%) too high. In rev-vdW-DF2, 29 differences between them of over 0.2 eV (0.87 on average) were 58% off, and 86% had the right sign. So rev-vdW-DF2 missed our pass mark (0.2 eV and 25%, with differences under 50% off and 85% right in sign). RPBE met it. Trends between faces are barely tested. No measured case had a halogen, a precursor or a large ligand, or was on Mo or a silicide.", "In all 26 whole reactions that were checked against tabulated enthalpies (of metal halides, carbonyls and RuO₄), all four methods put the way from the gaseous precursor to the film too far uphill, by a mean 1.6 to 1.9 eV a molecule (47% to 57% of the mean size). Their spread doesn't show this error, and how it's shared among the steps is unknown.", "A random 162 steps were searched again on PET-MAD alone, about three times as hard and from another seed. In rev-vdW-DF2 its top was over 0.1 eV lower (about 14% of a typical barrier) in 24, and that much higher in 11. Only 10 of the lower ones were converged saddles that lead to the products, and those were at most 0.5 eV lower.", "As a test of the program alone, VASP made r²SCAN+rVV10 single points on the same structures for 1099 steps of smaller fragments without spin. Its barriers differed from our DFT code's by a mean 0.004 eV (0.6% of their mean size), and by at most 0.03."], "outcome": "The top is a saddle that was converged on DFT's forces, with a negative curvature along its mode. DFT relaxations from its two sides gave the structures before and after it. Those could stop at 0.05 eV/Å, so either may be a shelf and no true minimum.", "top_above_the_reactants_eV": {"rev-vdW-DF2": 0.23, "r²SCAN+rVV10": 0.24, "optB88-vdW": 0.22, "RPBE": 0.2, "range": "0.04 eV, 18% of their mean size (0.02 eV without RPBE)"}, "reaction_energy_eV": {"rev-vdW-DF2": 0.16, "r²SCAN+rVV10": 0.15, "optB88-vdW": 0.14, "RPBE": 0.09, "range": "0.07 eV, 52% of their mean size (0.02 eV without RPBE)", "signs": "agree"}, "rates": {"about": "By transition-state theory, at kT/h over the highest in free energy of the top and the two sides, with no tunnelling, diffusion or count of equivalent paths. Where two fragments meet, a constant is per site, and is to be multiplied by both coverages. The adsorbate's atoms vibrate harmonically on a rigid slab, with imaginary modes and those under 50 cm⁻¹ raised to that, which understates the entropy of what is loosely bound.", "°C": [200, 300, 400], "forward": {"rev-vdW-DF2_zero_point_change_to_the_top_eV": -0.04, "rev-vdW-DF2_prefactor_over_the_top_at_300_°C_per_s": "1.1e+13", "log10_rate_constant_per_s": {"rev-vdW-DF2": [11.0, 11.4, 11.7], "r²SCAN+rVV10": [10.8, 11.2, 11.5], "optB88-vdW": [11.0, 11.4, 11.7], "RPBE": [11.2, 11.6, 11.8], "range": [0.4, 0.4, 0.3], "range_without_RPBE": [0.2, 0.2, 0.2]}}, "backward": {"rev-vdW-DF2_zero_point_change_to_the_top_eV": -0.04, "rev-vdW-DF2_prefactor_over_the_top_at_300_°C_per_s": "1.1e+13", "log10_rate_constant_per_s": {"rev-vdW-DF2": [12.6, 12.7, 12.8], "r²SCAN+rVV10": [12.4, 12.6, 12.7], "optB88-vdW": [12.5, 12.7, 12.8], "RPBE": [12.2, 12.4, 12.5], "range": [0.4, 0.3, 0.3], "range_without_RPBE": [0.2, 0.1, 0.1]}}}, "in_rev-vdW-DF2": {"apart": {"AlH3I*": "Al to 4 Al and 1 Ta; H to 1 Al (×3); I to 1 Al", "AlH2I*": "Al to 2 Al and 1 Ta; H to 1 Al (×2)", "H*": "H to 2 Al"}, "along_the_path": {"before": {"eV_against_the_top_on_the_structures_mesh": -0.22, "parting_Al1–H4_Å": 1.87, "bonded": "Al to 4 Al and 1 Ta; H to 1 Al (×3); I to 1 Al"}, "top": {"eV_against_the_top_on_the_structures_mesh": 0.0, "parting_Al1–H4_Å": 3.12, "bonded": "Al to 4 Al and 1 Ta; H to 1 Al (×3); I to 1 Al"}, "after": {"eV_against_the_top_on_the_structures_mesh": -0.08, "parting_Al1–H4_Å": 3.47, "bonded": "Al to 3 Al and 1 Ta; H to 1 Al (×2); H to 2 Al; I to 1 Al"}}, "at_the_top": {"bonds_to_the_slab_Å": {"Al1–Al(s)": [2.61, 2.65, 3.09, 3.13], "Al1–Ta(s)": [2.69], "H2–Al(s)": [1.87], "H3–Al(s)": [1.76], "H4–Al(s)": [1.67], "I5–Al(s)": [3.08]}, "own_bonds_Å": {"Al1–H2": 1.74, "Al1–H3": 1.78, "Al1–I5": 2.62}, "bader_charge_e": -1.64, "bader_charges_e": {"Al1": 1.45, "H2": -0.82, "H3": -0.84, "H4": -0.74, "I5": -0.69}, "work_function_eV": {"clean": 4.01, "with_it": 4.33}, "d_band_centre_of_the_bonded_atoms_when_clean_eV": 0.47, "largest_move_of_a_slab_atom_Å": 0.12, "wavenumbers_cm-1": "322i 33 35 92 204 227 348 485 516 663 874 1183 1270 1316 1483", "structure_Å": "Al1 0.00 0.00 1.37; H2 -1.29 1.09 1.81; H3 1.12 1.33 1.74; H4 -2.35 -2.06 1.47; I5 0.98 -1.76 3.05; Ta(s) -0.07 -0.36 -1.30; Al(s) 1.29 -2.48 0.07; Al(s) -1.51 1.76 0.08; Al(s) -1.46 -2.46 0.11; Al(s) 1.35 1.82 0.07"}}, "run_times": ["a search for a fragment's poses with the learned potential PET-MAD (89 atoms): 177 s on 16 vCPUs (AMD EPYC).", "a search for a step's saddles with the learned potential PET-MAD (89 atoms): 615 s on 16 vCPUs (AMD EPYC).", "rev-vdW-DF2 search for a saddle and its ends in our DFT code, with the learned potential PET-MAD choosing the steps, 2 runs (89 atoms): 325 to 603 s each on 16 vCPUs (AMD EPYC, Intel Xeon).", "rev-vdW-DF2 relaxation of a slab in our DFT code (84 atoms): 35 s on 16 vCPUs (AMD EPYC).", "rev-vdW-DF2 single point on a slab in our DFT code, with a search for lower electronic states, 3 runs (84 to 89 atoms): 18 to 431 s each on 16 vCPUs (AMD EPYC, Intel Xeon).", "r²SCAN+rVV10 single point on a slab in our DFT code, with a search for lower electronic states, 2 runs (84 to 89 atoms): 126 to 151 s each on 16 vCPUs (AMD EPYC).", "optB88-vdW single point on a slab in our DFT code, with a search for lower electronic states, 2 runs (84 to 89 atoms): 29 to 59 s each on 16 vCPUs (AMD EPYC).", "RPBE single point on a slab in our DFT code, with a search for lower electronic states, 2 runs (84 to 89 atoms): 28 to 57 s each on 16 vCPUs (AMD EPYC).", "searches for saddles and their ends with a learned potential, and not DFT (89 atoms): 15 s on one shared H100.", "rev-vdW-DF2 force constants of an adsorbate by finite differences in our DFT code (89 atoms): 1,496 s on 16 vCPUs (Intel Xeon)."]}